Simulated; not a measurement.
{"formula": "CuHgSeBr", "space_group": "Pmma", "property": "point defect", "of": {"defect": "Cu vacancy"}, "method": {"name": "r²SCAN+rVV10 supercell at one k-point, searched from several starting structures in PBEsol, corrected for its size, and set against HSE06's band edges", "program": "VASP 6.6.1, with our DFT code for the band edges and the permittivity, and pydefect 0.10.1 for the correction", "known_error": "This sort of defect wasn't checked systematically, but donors' levels deeper than 0.1 eV were 0.4 eV from measured ones on average, and anion vacancies' 0.6 eV, and localised holes were up to 0.8 eV too deep; formation energies were 0.5 eV off for Schottky and Frenkel pairs, nearly all in halides, and a like calculation of neutral oxygen vacancies was 0.8 eV off."}, "notes": ["Charges from +1 to −1 were calculated, in a supercell of 48 atoms whose images lie 9.6 Å apart. There, at one mean-value k-point, away from Γ, VASP relaxed five defect structures with PBEsol, and then, with r²SCAN+rVV10, the best at each charge that the defect held. A relaxation stops, often at its first step in the second functional, once it is predicted to gain under 4 meV more in the first or 8 meV in the second, and that gain is counted. One that runs out of steps may have up to 50 meV left. The size correction (after Kumagai and Oba) uses a static permittivity of 9.1 to 13.5 by axis.", "The remaining notes are on the crystal's structure and ground state.", "r²SCAN binds monovalent Cu in halides too weakly against divalent Cu and the metal, by 0.3 to 0.5 eV for each Cu atom in our tests against measurement. So it makes the real CuCl, CuBr and CuI unstable, and halides with less Cu too stable.", "r²SCAN+rVV10 puts Cu's and Ag's filled d levels too high, so such a compound's gap is typically 0.6 to 1.1 eV too narrow, and can close."], "caution": "Some of these results are doubtful; see the notes after them.", "values": {"host_band_gap_eV": 1.82, "stable_charges": [0, -1], "further_charges_may_be_stable": true, "transition_levels": [{"charges": "0/-1", "above_valence_band_eV": 0.18, "below_conduction_band_eV": 1.64}], "formation_energy_with_fermi_level_at_valence_band_top_eV": {"0": 0.75, "-1": 0.93}, "formation_energy_with_fermi_level_in_mid_gap_eV": 0.02, "growth_for_these_energies": {"chemical_potentials_from_elements_at_0_K_eV": {"Cu": -0.03}, "in_equilibrium_with": ["the phases into which the crystal would decompose, in its place", "solid Cu₃Br₄ from OQMD", "solid HgBr from the Materials Project", "solid Cu₃Se₂ from the Materials Project", "solid Hg₃Se₂Br₂ from the Materials Project"]}, "unpaired_electrons": {"0": 1, "-1": 0}}, "structure": {"cell": {"a": 9.883, "b": 4.264, "c": 9.631}, "sites": [["Cu", "4i", 0.1109, 0, 0.279], ["Hg", "2b", 0, 0.5, 0], ["Hg", "2f", 0.25, 0.5, 0.7152], ["Se", "4j", -0.004, 0.5, 0.7399], ["Br", "2e", 0.25, 0, 0.0486], ["Br", "2e", 0.25, 0, 0.4878]], "relaxed_in": "r²SCAN+rVV10", "starting_structure": "a measured one from the Crystallography Open Database"}, "ground_state": {"method": "r²SCAN+rVV10", "program": "our DFT code", "energy_above_hull_meV_per_atom": 23, "magnetic_order": "none"}, "notes_on_the_results": {"notes": ["Aligned by the mean electrostatic potential, HSE06's valence-band top lies 0.74 eV below r²SCAN+rVV10's, and its conduction-band bottom 0.21 eV above r²SCAN+rVV10's, whose gap is 0.86 eV with the supercell's settings. These values leave out spin–orbit coupling, which hardly changes the ground state's gap. Unless it is said below, a deep level stays put while those edges move, so its depth changes by that edge's shift.", "At the level (0/−1) the hole is localised on and around one Cu (one with 2 Br and 2 Se neighbours). Its energy is taken from the orbital that it empties, in the distorted cell with that orbital filled, since r²SCAN would spread it out, and moves with the valence-band top from r²SCAN to HSE06. In our tests holes that spread this far over their neighbours came out 0.2 to 0.3 eV too deep in a cell of the usual size. So this acceptor may really be shallow. It isn't known whether the defect can turn positive, since no starting structure put a second hole into the first one's distortion.", "At a charge of −1, its 2 nearest Se (at first 2.39 Å away) move about 0.1 Å inwards, its 2 nearest Br (at first 2.44 to 2.61 Å away) move by up to 0.1 Å outwards and 0.1 Å inwards, and its nearest Cu (at first 2.75 Å away) moves by under 0.05 Å on average. At a charge of 0 the defect has the localised hole. 23% of its orbital is on one Cu, with 23% on another Cu nearby. The first Cu's 2 bonds to Se, of 2.38 Å, lengthen by 0.02 Å, and its 2 bonds to Br, of 2.42 to 2.63 Å, shorten by between 0.01 and 0.10 Å.", "By these energies the crystal can't form from Br₂ at 1000 K and 1 bar (−1.08 eV for Br), so, of the growths that its competing phases allow, the one that needs the least of that gas is taken, whether or not it is the best. These energies put the crystal 23 meV per atom above its competing phases of other formulas, which is within the functional's error, so it is taken as level with them, which narrows the chemical potentials' range or fixes them.", "The following capture's numbers are only for information, and aren't settled, since the carrier is loosely trapped, and in GaN such a one's emission came out 0.8 eV too low. At a charge of 0 the defect can capture an electron from the conduction-band bottom, which frees 1.64 eV. The atoms then move, by 3.0 amu^½ Å in mass-weighted distance, and give 0.15 eV to phonons, so the emission peaks at 1.49 eV. Of that relaxation, 0.08 eV is the correction for the cell's size, mostly for the ions' polarisation beyond it. The motion and its forces are only those within the cell. They relax too little within the cell for the phonons' energy to be told from noise, but by a classical estimate the band is 0.20 eV wide at half its height at 300 K. As it came, that energy is 15 meV, for a Huang–Rhys factor of 9.5, which is only for information. The two states' parabolas cross 3.8 eV up, which is the classical barrier to capture without light. Any error in HSE06's gap passes into these energies.", "With the Fermi level less than 0.89 eV below the conduction-band bottom its energy is below zero, so it would form until it had pushed the Fermi level back."]}, "run_times": {"this_property": ["Our DFT code, r²SCAN single point, 2 runs (16 atoms): 16 s (24 k-points) and 31 s (108 k-points) on 4 vCPUs (AMD EPYC).", "Our DFT code, r²SCAN single point with band energies (16 atoms, 72 k-points, bands at 81 k-points): 34 s on 16 vCPUs (AMD EPYC).", "Our DFT code, r²SCAN single point with band energies (16 atoms, 72 k-points, bands at 4 k-points): 26 s on 4 vCPUs (AMD EPYC).", "Our DFT code, HSE06 single point with band energies (16 atoms, 63 k-points, bands at 2 k-points): 2.1 min on 32 vCPUs (AMD EPYC).", "Our DFT code, r²SCAN single point with band energies (16 atoms, 63 k-points, bands at 4 k-points): 15 s on 4 vCPUs (AMD EPYC).", "Our DFT code, r²SCAN DFPT Γ-point phonons, permittivity and Born charges with their ground state (16 atoms, 72 k-points, further k-points of its own for the field's response): 3.1 min on 16 vCPUs (AMD EPYC).", "pydefect, finite-size charge corrections, 9 runs: 2 to 3 s each on 4 vCPUs (AMD EPYC), summing to 21 s.", "Its runs, timed or not, include those on the perfect crystal, and any on an element, but not those behind its hull of competing phases."]}}